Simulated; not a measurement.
{"formula": "Sc6NS2", "space_group": "P2_1/c", "property": "Bader charges", "method": {"name": "r²SCAN, with Bader's analysis of the density", "program": "our DFT code", "known_error": "In our tests on over 100 crystals, our DFT code's and VASP's mean charges of an element differed by 0.01 e in the median, and by about 0.3 e at most, in perchlorates, where our DFT code's match a calculation with all the electrons."}, "notes": ["Sites are numbered by element in the order of the structure's list, and are given only where an element's atoms differ by 0.05 e or more.", "A Bader charge is not an oxidation state: in a salt it's usually smaller, and in an alloy it also counts how the atoms share the space.", "Our own script averages the atoms' charges, and gives any maximum of the density on a bond between two like atoms of a non-metal or metalloid to those atoms.", "Electrons between the atoms, as in an electride, count as an atom's unless the density has a maximum there."], "structure": {"cell": {"a": 5.881, "b": 6.405, "c": 9.966, "beta": 120.28}, "sites": [["Sc", "4e", 0.0768, 0.0323, 0.2401], ["Sc", "4e", 0.2095, 0.6924, 0.0647], ["Sc", "4e", 0.3731, 0.1821, 0.0517], ["N", "2a", 0, 0, 0], ["S", "4e", 0.3408, 0.1259, 0.7774]], "relaxed_in": "r²SCAN", "starting_structure": "a calculated one from the Alexandria database"}, "values": {"mean_charges_e": {"Sc": 0.96, "N": -2.02, "S": -1.87}, "charges_of_unlike_sites_e": {"Sc1": 0.92, "Sc2": 0.68, "Sc3": 1.28}, "mean_basin_volumes_Å3": {"Sc": 16.2, "N": 14.9, "S": 25.1}}, "ground_state": {"method": "r²SCAN", "program": "our DFT code", "energy_above_hull_meV_per_atom": 81, "magnetic_order": "none"}, "run_times": {"this_property": ["Our DFT code, r²SCAN single point with Bader charges (18 atoms, 280 k-points): 35 s on 16 vCPUs (Intel Xeon)."]}}